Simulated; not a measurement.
{"formula": "CsH", "space_group": "Fm-3m", "property": "the elastic constants, and the bulk, shear and Young's moduli", "method": {"name": "small strains, starting from the crystal as relaxed in revTPSS", "program": "VASP 6.6.1", "run_in": "revTPSS", "as_run": ["VASP strained the relaxed crystal, in revTPSS."], "in_general": "The cell is strained slightly along each independent direction, its atoms are relaxed, and the elastic constants are read from the stresses, in the ground state's own method and magnetic order. The moduli are Hill's means for a dense polycrystal at 0 K. They say how a perfect crystal gives at first, and nothing of when it yields or breaks. Our DFT code, VASP or ABINIT gives the forces and stresses, and our own scripts fit the constants to them. Outside our DFT code they also relax the atoms, and they correct VASP's stress for its cutoff."}, "notes": ["VASP strained the relaxed crystal, in revTPSS."], "values": {"bulk_modulus_in_GPa": 9, "shear_modulus_in_GPa": 7, "Young's_modulus_in_GPa": 17}, "structure": {"cell": {"a": 6.379}, "sites": [["Cs", "4a", 0, 0, 0], ["H", "4b", 0.5, 0.5, 0.5]], "relaxed_in": "revTPSS", "starting_structure": "a measured one from the Crystallography Open Database"}, "notes_on_the_results": {"notes": ["Elastic constants in GPa (atoms relaxed under strains of about 1%): C₁₁ = 23.0, C₁₂ = 2.5, C₄₄ = 5.4.", "A polycrystal, by Hill's mean: bulk modulus 9.3 GPa, shear modulus 7.0 GPa, Young's modulus 16.8 GPa, Poisson's ratio 0.20."]}, "run_times": {"this_calculation": ["The learned potential PET-OMat, finite-difference Hessian to precondition DFT's relaxation, 2 runs (2 atoms): 1 s each on 4 vCPUs (AMD EPYC).", "VASP, revTPSS relaxation in a fixed cell for the elastic constants, 2 runs (2 atoms, 7×7×7 k-mesh, 1 step): 38 to 39 s each on 4 vCPUs (AMD EPYC).", "Together these used 5.3 vCPU-minutes."]}}